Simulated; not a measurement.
{"material": "amorphous SiO₂/largely crystalline HfO₂ with an oxide layer of 75% Ba and 25% Gd", "family": "dipole layers between amorphous silica and largely crystalline hafnia", "design": {"dopant": "Gd", "codopant": "Ba", "share": 75}, "added_cations_1e14_per_cm2": {"Ba": 5.44, "Gd": 1.81}, "method": "Learned potentials made this structure. NEP89 quenched the two films, and PET-MAD relaxed them, and then, with every mass set to 25 u, melted the middle of the stack at 5000 K, held it at 3200 K for 4.5 ps, cooled it to 1400 K in 9 ps and then to 100 K, and relaxed it. r²SCAN in VASP at 420 eV (PAW, Γ point, dipole correction) then relaxed it for up to 12 steps, towards 0.12 eV/Å. Atoms tagged 0 stayed where the potentials put them, and those tagged 2 moved as one body. A threshold shift is the vacuum step of a blank, which is the same stack with a layer of HfO₂, less this stack's. The learned potential is poor for open 4f shells, so it melted Y in place of Gd, and only the DFT relaxation tells the two apart. There Gd is trivalent, with its 4f electrons held in the core, so their levels are left out of the gap. Our DFT code has no PAW file of Eu, Gd or Yb with 4f in the core, so VASP calculated these cells. The undoped ones are our DFT code's.", "check_against_measurements": "This method missed its check: for six elements, differences between mean shifts were 0.32 V off, where 0.25 was allowed and predicting no change gives 0.44. That supports a large change's direction, and not its size. The other quantities are unchecked. No measured shift was compared for Ba. Measured with Gd alone, in other stacks: about −0.35 V from a cap of unknown dose, though +0.11 V without the gate's silicon overlayer (Caraveo-Frescas et al., Applied Physics Letters, 2012).", "limits": "There is no silicon channel, gate metal or fixed charge, and the layer was put at the interface by hand. The potentials have no explicit long-range electrostatics. PET-MAD's energies favour large dipoles more than r²SCAN's do, so it probably exaggerates differences between layers. The slab's free faces can set its gap. The melt's height is fixed by an assumed volume for each oxide, which the added thickness mostly repeats.", "note": "This is one small glass. Its step scatters from glass to glass by 0.6 to 1.2 V, depending on the layer, so only the mean of many is a prediction. A state's shares are of its weight inside VASP's PAW spheres, and another division would give other shares.", "zero_of_the_shifts": "The blank only adds HfO₂ to HfO₂, which should shift nothing, yet its vacuum step lies 0.26 ± 0.05 V from that of the stack with no layer, for an unknown cause. So the zero of these shifts is unsure by about that much, and those from the blank were mostly more negative than the measured ones.", "threshold_shift_of_all_cells_V": {"mean": -1.005, "standard_error": 0.079, "cells": 126, "mean_from_the_stack_with_no_layer": -0.74}, "r2SCAN": {"vacuum_step_hafnia_less_silica_eV": -1.277, "slab_gap_eV": 4.105, "highest_filled_state_shares": {"O": 0.92, "Si": 0.0, "Hf": 0.06, "Ba": 0.01, "Gd": 0.01}, "lowest_empty_state_shares": {"O": 0.32, "Si": 0.03, "Hf": 0.16, "Ba": 0.41, "Gd": 0.08}, "threshold_shift_V": -0.412, "largest_force_left_eV_per_angstrom": 0.184, "dopants": {"Ba": {"effective_coordination_number": 5.27, "oxygen_bond_angstrom": 2.663, "share_of_its_oxygens_on_Si": 0.62, "share_of_its_oxygens_on_Hf": 0.5}, "Gd": {"effective_coordination_number": 5.09, "oxygen_bond_angstrom": 2.28, "share_of_its_oxygens_on_Si": 0.45, "share_of_its_oxygens_on_Hf": 0.55}}, "Si_O_Si_bridges": 41, "oxygens_on_one_Si": 14, "O_O_bonds": 0}, "structure_from_the_learned_potentials": {"cell_angstrom": [10.5, 10.5, 30.0], "elements": "O O O O O O O O O Si O O Si Si O Si Si Si O O O O O O O Si O O O O O Si O O O O O O O O O O Si Si Si O Si O O O Si O O O Si Si O O Si Si Si O Si O Si Si O O Si O Si Si O Hf O O O O O O O Hf Hf O O O Hf Hf O Hf O O O Hf Hf O Hf O O O Hf O O O O O O Hf O O O O Hf O O Hf O Hf Hf O O O O Hf O Hf O O O O O Hf O Hf Hf O Hf Hf O Hf O Hf O O O Ba Gd O O Ba O Ba Gd Ba O O Ba O O O Ba", "tags": "10010001001010111010110111011000110111100011001000000010111011111011000022212112122111212112221111111212121121222111112212211211122222122122212211111111111111111", "positions_angstrom": [[0.886, 0.799, 10.388], [7.977, 2.748, 7.071], [0.426, 9.484, 7.654], [4.364, 8.757, 10.833], [2.584, 2.646, 5.944], [4.185, 0.449, 6.405], [9.515, 9.741, 5.467], [1.706, 5.495, 10.161], [2.039, 4.202, 7.97], [7.746, 1.691, 8.267], [9.329, 9.819, 16.78], [6.371, 1.012, 7.81], [2.207, 1.365, 9.68], [0.568, 9.525, 6.027], [7.134, 2.252, 17.092], [5.21, 4.701, 9.861], [1.338, 4.106, 10.96], [9.56, 9.828, 8.442], [10.263, 10.208, 12.576], [1.297, 8.131, 5.53], [8.564, 6.074, 10.367], [3.523, 0.498, 10.044], [8.597, 4.931, 5.83], [10.068, 6.379, 12.562], [7.621, 2.251, 9.763], [0.543, 5.936, 16.214], [0.085, 3.268, 6.442], [8.07, 4.618, 12.45], [5.151, 5.225, 11.356], [8.351, 9.051, 7.686], [9.152, 0.88, 8.271], [5.559, 10.349, 7.063], [3.467, 10.049, 13.007], [1.83, 4.139, 12.498], [2.138, 6.81, 7.706], [5.205, 8.865, 14.784], [9.762, 9.384, 9.999], [6.628, 2.355, 12.165], [10.218, 4.081, 11.072], [9.245, 4.48, 8.414], [2.243, 1.184, 8.096], [7.773, 6.522, 7.781], [9.282, 5.328, 11.64], [3.122, 8.809, 11.935], [9.147, 3.828, 6.906], [1.614, 5.299, 5.647], [3.955, 1.34, 16.097], [8.038, 7.598, 5.444], [1.598, 0.23, 5.694], [6.657, 4.666, 9.041], [1.607, 3.85, 6.452], [4.051, 5.562, 8.964], [10.165, 6.702, 6.81], [6.602, 9.758, 5.923], [6.279, 2.01, 10.614], [1.216, 6.734, 6.371], [4.906, 1.082, 14.723], [6.25, 4.057, 14.153], [4.777, 9.964, 9.819], [2.69, 1.112, 6.527], [7.405, 3.358, 13.266], [2.19, 2.883, 10.275], [0.343, 9.946, 11.119], [1.684, 8.998, 11.216], [4.223, 10.06, 14.463], [8.066, 5.465, 8.962], [5.069, 2.994, 10.089], [5.949, 0.408, 10.472], [8.619, 6.443, 6.408], [5.19, 9.317, 8.295], [2.451, 5.576, 8.718], [8.099, 9.102, 6.074], [5.54, 3.897, 22.738], [4.071, 7.398, 24.126], [2.775, 2.151, 24.501], [4.04, 9.211, 20.051], [5.217, 9.147, 24.551], [6.841, 5.667, 20.925], [9.869, 3.626, 19.519], [8.07, 3.899, 22.548], [4.429, 3.864, 18.576], [6.657, 5.647, 23.029], [1.406, 2.15, 23.026], [1.665, 2.155, 20.866], [9.201, 8.972, 20.04], [0.73, 7.291, 15.333], [1.407, 9.149, 23.023], [0.529, 5.497, 19.128], [10.468, 2.147, 24.552], [2.989, 0.313, 20.446], [3.995, 7.028, 18.606], [2.776, 9.152, 24.498], [2.774, 5.653, 24.5], [4.07, 0.397, 24.128], [8.195, 4.128, 20.46], [4.306, 1.968, 20.291], [3.185, 3.798, 20.402], [1.61, 9.234, 20.892], [1.86, 3.844, 18.846], [1.312, 7.391, 19.046], [8.647, 1.017, 17.441], [2.82, 7.399, 22.541], [1.831, 0.485, 18.749], [5.215, 5.647, 24.551], [7.013, 0.386, 18.779], [8.025, 5.65, 24.505], [7.2, 2.186, 20.723], [5.88, 2.281, 18.791], [0.29, 3.9, 22.739], [6.832, 9.134, 20.969], [0.291, 7.4, 22.738], [10.469, 9.149, 24.551], [9.321, 7.399, 24.131], [5.369, 5.546, 16.843], [6.969, 4.098, 18.89], [5.473, 5.71, 18.981], [4.176, 5.564, 20.606], [3.589, 4.714, 16.534], [4.069, 3.897, 24.129], [8.071, 0.399, 22.547], [9.6, 0.882, 19.287], [8.027, 2.151, 24.506], [8.072, 7.398, 22.547], [0.7, 2.202, 18.904], [1.65, 5.55, 20.863], [6.658, 2.149, 23.031], [6.882, 7.189, 18.745], [9.904, 5.957, 17.38], [3.417, 5.264, 14.669], [2.82, 0.399, 22.542], [5.542, 0.399, 22.739], [9.323, 0.398, 24.13], [0.292, 0.399, 22.735], [1.406, 5.651, 23.025], [2.954, 7.432, 20.295], [5.217, 2.148, 24.556], [6.658, 9.149, 23.028], [8.039, 0.166, 20.468], [5.544, 7.398, 22.738], [9.32, 3.898, 24.133], [8.026, 9.151, 24.504], [7.94, 7.431, 20.389], [2.818, 3.899, 22.544], [10.468, 5.649, 24.554], [1.886, 5.619, 17.103], [5.46, 6.526, 13.456], [0.366, 9.294, 18.744], [0.308, 4.779, 15.106], [8.485, 2.614, 14.176], [5.293, 8.976, 17.622], [4.65, 1.179, 17.525], [0.398, 2.346, 14.373], [1.582, 6.089, 13.545], [9.43, 8.75, 14.368], [10.266, 2.157, 17.073], [3.105, 7.456, 12.77], [7.855, 4.502, 16.293], [9.334, 5.952, 20.211], [3.194, 2.747, 15.912], [3.128, 10.423, 15.719], [4.146, 3.117, 12.995]]}, "structure_after_r2SCAN": {"cell_angstrom": [10.5, 10.5, 30.0], "elements": "O O O O O O O O O Si O O Si Si O Si Si Si O O O O O O O Si O O O O O Si O O O O O O O O O O Si Si Si O Si O O O Si O O O Si Si O O Si Si Si O Si O Si Si O O Si O Si Si O Hf O O O O O O O Hf Hf O O O Hf Hf O Hf O O O Hf Hf O Hf O O O Hf O O O O O O Hf O O O O Hf O O Hf O Hf Hf O O O O Hf O Hf O O O O O Hf O Hf Hf O Hf Hf O Hf O Hf O O O Ba Gd O O Ba O Ba Gd Ba O O Ba O O O Ba", "tags": "10010001001010111010110111011000110111100011001000000010111011111011000022212112122111212112221111111212121121222111112212211211122222122122212211111111111111111", "positions_angstrom": [[0.886, 0.74, 10.395], [7.977, 2.748, 7.071], [0.426, 9.484, 7.654], [4.346, 8.662, 10.763], [2.584, 2.646, 5.944], [4.185, 0.449, 6.405], [9.515, 9.741, 5.467], [1.716, 5.472, 10.166], [2.039, 4.202, 7.97], [7.746, 1.691, 8.267], [9.026, 9.377, 16.59], [6.371, 1.012, 7.81], [2.198, 1.325, 9.682], [0.568, 9.525, 6.027], [6.896, 1.798, 16.964], [5.195, 4.665, 9.842], [1.334, 4.076, 10.948], [9.56, 9.828, 8.442], [10.328, 10.063, 12.568], [1.297, 8.131, 5.53], [8.551, 6.073, 10.368], [3.502, 0.446, 10.05], [8.597, 4.931, 5.83], [10.008, 6.33, 12.557], [7.597, 2.232, 9.765], [0.25, 5.685, 16.164], [0.085, 3.268, 6.442], [8.051, 4.506, 12.38], [5.121, 5.123, 11.361], [8.351, 9.051, 7.686], [9.152, 0.88, 8.271], [5.559, 10.349, 7.063], [3.338, 9.915, 12.866], [1.792, 4.077, 12.498], [2.138, 6.81, 7.706], [4.873, 8.682, 14.783], [9.721, 9.357, 9.989], [6.521, 2.287, 12.114], [10.211, 4.06, 11.019], [9.245, 4.48, 8.414], [2.243, 1.184, 8.096], [7.773, 6.522, 7.781], [9.254, 5.269, 11.614], [3.063, 8.658, 11.808], [9.147, 3.828, 6.906], [1.614, 5.299, 5.647], [3.747, 1.154, 16.01], [8.038, 7.598, 5.444], [1.598, 0.23, 5.694], [6.657, 4.666, 9.041], [1.607, 3.85, 6.452], [4.051, 5.562, 8.964], [10.165, 6.702, 6.81], [6.602, 9.758, 5.923], [6.222, 1.965, 10.557], [1.216, 6.734, 6.371], [4.736, 0.888, 14.661], [6.215, 3.968, 14.08], [4.752, 9.917, 9.808], [2.69, 1.112, 6.527], [7.353, 3.258, 13.179], [2.17, 2.843, 10.274], [0.353, 9.858, 11.076], [1.652, 8.855, 11.043], [3.974, 9.914, 14.365], [8.066, 5.465, 8.962], [5.039, 2.954, 9.989], [5.929, 0.353, 10.451], [8.619, 6.443, 6.408], [5.19, 9.317, 8.295], [2.451, 5.576, 8.718], [8.099, 9.102, 6.074], [5.363, 3.394, 22.558], [3.894, 6.894, 23.945], [2.598, 1.647, 24.32], [3.796, 8.657, 19.784], [5.04, 8.644, 24.371], [6.678, 5.175, 20.77], [9.671, 3.142, 19.302], [7.893, 3.395, 22.368], [4.268, 3.422, 18.505], [6.48, 5.144, 22.849], [1.229, 1.647, 22.845], [1.454, 1.627, 20.687], [9.011, 8.491, 19.804], [0.56, 7.122, 15.447], [1.23, 8.646, 22.843], [0.338, 4.994, 18.972], [10.291, 1.644, 24.372], [2.742, -0.224, 20.258], [3.676, 6.3, 18.342], [2.599, 8.648, 24.318], [2.597, 5.15, 24.319], [3.893, -0.106, 23.948], [8.036, 3.638, 20.31], [4.072, 1.451, 20.131], [2.997, 3.307, 20.246], [1.46, 8.722, 20.768], [1.682, 3.33, 18.696], [1.084, 6.904, 18.961], [8.418, 0.589, 17.279], [2.643, 6.896, 22.361], [1.584, -0.05, 18.575], [5.038, 5.143, 24.371], [6.8, -0.089, 18.62], [7.848, 5.147, 24.324], [7.007, 1.683, 20.573], [5.675, 1.798, 18.67], [0.113, 3.396, 22.559], [6.677, 8.638, 20.806], [0.114, 6.896, 22.558], [10.292, 8.646, 24.371], [9.144, 6.895, 23.951], [5.348, 5.122, 16.811], [6.781, 3.608, 18.787], [5.361, 5.212, 18.948], [3.994, 5.104, 20.507], [3.451, 4.573, 16.638], [3.892, 3.393, 23.949], [7.894, -0.105, 22.366], [9.386, 0.413, 19.097], [7.85, 1.647, 24.326], [7.895, 6.894, 22.366], [0.503, 1.695, 18.742], [1.466, 5.031, 20.685], [6.481, 1.646, 22.851], [6.649, 6.756, 18.672], [9.618, 5.701, 17.337], [3.309, 5.192, 14.779], [2.643, -0.104, 22.362], [5.365, -0.104, 22.558], [9.146, -0.106, 23.949], [0.115, -0.105, 22.554], [1.229, 5.147, 22.845], [2.729, 6.909, 20.125], [5.04, 1.644, 24.375], [6.481, 8.645, 22.848], [7.852, -0.324, 20.282], [5.367, 6.894, 22.557], [9.143, 3.395, 23.952], [7.849, 8.648, 24.323], [7.805, 6.956, 20.245], [2.641, 3.396, 22.364], [10.291, 5.146, 24.373], [1.524, 5.156, 17.046], [5.353, 6.4, 13.491], [0.096, 8.738, 18.344], [-0.002, 4.631, 14.967], [8.398, 2.434, 14.055], [5.077, 8.478, 17.506], [4.393, 0.771, 17.422], [0.303, 2.146, 14.256], [1.536, 6.006, 13.6], [9.286, 8.493, 14.142], [10.078, 1.679, 16.902], [3.042, 7.309, 12.652], [7.705, 4.102, 16.259], [9.144, 5.432, 20.084], [3.12, 2.63, 15.88], [2.778, 10.376, 15.486], [4.084, 3.009, 13.032]]}, "run_times": ["melt and quench of 2 cells with the learned potential PET-MAD, 64 runs (161 atoms): 1,948 to 7,378 s each on 4 vCPUs (AMD EPYC, Intel Xeon).", "r²SCAN relaxation in VASP, 126 runs (161 atoms): 1,208 to 7,001 s each on 16 vCPUs (AMD EPYC, Intel Xeon).", "HSE06 single point in VASP, 4 runs (161 atoms): 1,937 to 2,268 s each on 16 vCPUs (AMD EPYC)."]}